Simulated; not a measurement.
{"formula": "NiCoMnF6", "space_group": "P4_2nm", "property": "dielectric response", "method": {"name": "r²SCAN+U (U = 2.4 eV on Ni, 2.3 eV on Co and 1.7 eV on Mn) finite displacements for the vibrations and the Born charges, by forces and Berry phases, and HSE06 perturbation theory for the electronic permittivity, at 0 K, in its magnetic order", "program": "dft", "known_error": "In our tests of this method on magnetic insulators in which HSE06 gave a value, most of them with a U, the electronic permittivity was typically 5% from the measured one (12 crystals, whose mean errors reached 10%), and the static one typically 7% (15, many measured at room temperature, whose mean errors reached 21%)."}, "notes": ["Perturbation theory here doesn't take r²SCAN with spin, so the electronic permittivity is HSE06's, on the same structure.", "The indices and the reflectance, at normal incidence, hold well below the gap and above the vibrations, and the polarisability is by Clausius and Mossotti's relation. A single permittivity is a mean over directions, and the single index and the reflectance follow from the mean electronic permittivity. The principal indices are listed lowest first, and the birefringence is their spread.", "Tensors have x along a and y in the plane of a and b, and a Born tensor is that of the atom at its site's listed position, with a row for each direction of the field. An element's sites are numbered in the structure's order.", "The listed frequencies are harmonic, at Γ and transverse, with each degenerate set given once. Stability away from Γ wasn't calculated.", "The static permittivity is for a cell that keeps its shape, so it leaves out any part from a piezoelectric strain.", "The remaining notes are on the crystal's structure and ground state.", "In our tests on five chlorides and bromides, the gap in r²SCAN with a U was up to 1.5 eV too narrow. We have tested no fluoride, whose gap may be several eV too narrow.", "r²SCAN+U can choose the wrong magnetic order, or give one to a crystal that really has none."], "values": {"static_permittivity": 5.94, "electronic_permittivity": 2.39, "ionic_permittivity": 3.54, "refractive_index": 1.55, "principal_refractive_indices": [1.537, 1.537, 1.563], "birefringence": 0.026, "reflectance_below_the_gap": 0.046, "electronic_polarisability_Å3_per_formula_unit": 8.15, "static_permittivity_tensor": [[6.14, 0, 0], [0, 6.14, 0], [0, 0, 5.52]], "electronic_permittivity_tensor": [[2.36, 0, 0], [0, 2.36, 0], [0, 0, 2.44]], "born_charges_e": [{"site": "Ni", "mean": 2.14, "tensor": [[2.06, -0.18, 0], [-0.18, 2.06, 0], [0, 0, 2.3]]}, {"site": "Co", "mean": 2.22, "tensor": [[2.18, -0.19, 0], [-0.19, 2.18, 0], [0, 0, 2.31]]}, {"site": "Mn", "mean": 2.37, "tensor": [[2.28, -0.15, 0], [-0.15, 2.28, 0], [0, 0, 2.55]]}, {"site": "F1", "mean": -1.12, "tensor": [[-1.05, -0.4, -0.01], [-0.4, -1.05, -0.01], [0, 0, -1.25]]}, {"site": "F2", "mean": -1.13, "tensor": [[-1.11, -0.45, 0.04], [-0.45, -1.11, 0.04], [0.03, 0.03, -1.18]]}, {"site": "F3", "mean": -1.12, "tensor": [[-1.1, -0.46, -0.04], [-0.46, -1.1, -0.04], [-0.03, -0.03, -1.16]]}], "infrared_active_frequencies_cm-1": [94, 105, 148, 167, 189, 215, 233, 243, 264, 270, 275, 318, 323, 339, 358, 365, 378, 382, 394, 408, 480, 487], "permittivity_that_each_adds": [0.01, 0.0, 0.15, 0.62, 0.65, 0.06, 0.02, 0.09, 0.0, 0.0, 0.07, 0.0, 0.0, 0.91, 0.0, 0.03, 0.0, 0.0, 0.0, 0.92, 0.0, 0.0], "other_optical_frequencies_cm-1": [54, 119, 145, 147, 199, 210, 214, 221, 236, 363, 374, 389, 471, 477, 510], "highest_polar_longitudinal_frequency_cm-1": 530}, "structure": {"cell": {"a": 4.753, "c": 9.537}, "sites": [["Ni", "2a", 0, 0, 0], ["Co", "2a", 0, 0, 0.334], ["Mn", "2a", 0, 0, 0.6665], ["F", "4c", 0.1892, 0.1892, 0.1642], ["F", "4c", 0.1987, 0.1987, 0.8402], ["F", "4c", 0.202, 0.202, 0.4963]], "relaxed_in": "r²SCAN+U (U = 2.4 eV on Ni, 2.3 eV on Co and 1.7 eV on Mn)", "starting_structure": "a calculated one from the Alexandria database"}, "ground_state": {"method": "r²SCAN+U", "program": "dft", "energy_above_hull_meV_per_atom": 3, "magnetic_order": "antiferromagnetic"}, "notes_on_the_results": {"notes": ["Of the 3.54 that the ions add to the mean permittivity, 0.92 comes from the vibration at 408 cm⁻¹ (kinetic energy 81% F), 0.91 from that at 339 cm⁻¹ (62% F, 15% Ni and 15% Co) and 0.65 from that at 189 cm⁻¹ (76% F and 16% Mn). The lowest vibration that adds 0.1 or more is at 148 cm⁻¹ (85% F and 12% Mn), and adds 0.15. The polar vibrations' mean frequency, weighted by what each adds and taken over inverse squares, is 233 cm⁻¹.", "The lowest optical vibration's kinetic energy is 100% F, and the highest one's 99% F.", "For comparison, the crystal was relaxed again and calculated wholly in PBEsol, with a U of 3.32 eV on Co, 3.9 eV on Mn and 6.2 eV on Ni. Its volume there is 0.2% larger. Its gap on the k-mesh is then 3.19 eV. That gives a mean electronic permittivity of 2.65 and a static one of 6.43, with the lowest vibration at 59 cm⁻¹. That relaxation, and any run in PBEsol with phonons or Berry phases, count in this record's times, but not in its values."]}, "run_times": {"this_property": ["r²SCAN+U finite-difference Γ-point phonons with their ground state (18 atoms, 75 k-points, spin-polarised): 13 min on 16 vCPUs (Intel Xeon).", "r²SCAN+U single point with Berry-phase polarisation, 7 runs (18 atoms, 75 k-points, spin-polarised): 42 to 51 s each on 4 vCPUs (Intel Xeon), summing to 5.5 min.", "r²SCAN+U single point with Berry-phase polarisation, 15 runs (18 atoms, 75 k-points, spin-polarised): 15 to 75 s each on 16 vCPUs, summing to 9.1 min.", "HSE06 single point (18 atoms, 18 k-points, spin-polarised): 2.4 min on 16 vCPUs (Intel Xeon).", "HSE06 DFPT permittivity and Born charges with their ground state (18 atoms, 18 k-points, further k-points of its own for the field's response, spin-polarised): 12 min on 16 vCPUs (Intel Xeon).", "PBEsol+U single point, 5 runs (18 atoms, spin-polarised): from 17 s (32 k-points, light settings) to 59 s (192 k-points) on 4 vCPUs (AMD EPYC), summing to 2.3 min.", "PBEsol+U search for the lowest filling of the orbitals, 2 runs (18 atoms, 18 k-points, spin-polarised, light settings): 16 to 53 s each on 4 vCPUs (AMD EPYC).", "PBEsol+U relaxation (18 atoms, 75 k-points, spin-polarised, 4 steps): 15 s on 16 vCPUs (AMD EPYC).", "PBEsol+U single point with band energies, 2 runs (18 atoms, 192 k-points, spin-polarised): 22 s (bands at 66 k-points) and 22 s (bands at 70 k-points) on 16 vCPUs (AMD EPYC).", "PBEsol+U DFPT Γ-point phonons, permittivity and Born charges with their ground state (18 atoms, 75 k-points, spin-polarised): 62 min on 16 vCPUs (Intel Xeon).", "Together these used 27 vCPU-hours."]}}